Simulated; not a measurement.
{"formula": "AgZnInSe3", "space_group": "Cm", "property": "point defect", "of": {"defect": "Se vacancy", "site": ["Se", "2a", 0.496, 0, 0.2661]}, "method": {"name": "DD-RSH-CAM supercell at one k-point, with the atoms held where r²SCAN+rVV10 left them after a search in PBEsol, and corrected for its size", "program": "VASP 6.6.1, with our DFT code for the band gap and the permittivities, and pydefect 0.10.1 for the correction", "known_error": "Seven anion vacancies' levels were 0.2 eV from measured ones on average."}, "notes": ["Those differ slightly, which adds to the error of any difference between the runs, and can by itself fail a check.", "Only the nearest neighbours are listed, so longer bonds may be left out.", "The remaining notes are on the crystal's structure and ground state.", "r²SCAN+rVV10 puts Cu's and Ag's filled d levels too high, so such a compound's gap is typically 0.6 to 1.1 eV too narrow, and can close."], "caution": "Some of these results are doubtful; see the notes after them.", "values": {"host_band_gap_eV": 1.35, "stable_charges": [2, 0], "further_charges_may_be_stable": true, "transition_levels": [{"charges": "+2/0", "above_valence_band_eV": 0.35, "below_conduction_band_eV": 0.99}]}, "structure": {"cell": {"a": 13.861, "b": 4.132, "c": 5.985, "beta": 115.6}, "sites": [["Ag", "2a", 0, 0, 0], ["Zn", "2a", 0.3405, 0, 0.3465], ["In", "2a", 0.6696, 0, 0.6629], ["Se", "2a", 0.1792, 0, 0.9424], ["Se", "2a", 0.496, 0, 0.2661], ["Se", "2a", 0.8344, 0, 0.5642]], "relaxed_in": "r²SCAN+rVV10", "starting_structure": "a calculated one, made by putting other elements into a structure from the Materials Project or the Crystallography Open Database and relaxing it with the learned potential PET-OMat"}, "ground_state": {"method": "r²SCAN+rVV10", "program": "our DFT code", "energy_above_hull_meV_per_atom": 18, "magnetic_order": "none"}, "notes_on_the_results": {"notes": ["Charges from +2 to 0 were calculated, in a supercell of 48 atoms whose images lie 10.2 Å apart. There, at one mean-value k-point, away from Γ, VASP relaxed nine defect structures with PBEsol, and then, with r²SCAN+rVV10, the best at each charge that the defect held. A relaxation stops, often at its first step in the second functional, once it is predicted to gain under 4 meV more in the first or 8 meV in the second, and that gain is counted. One that runs out of steps may have up to 50 meV left. The size correction (after Kumagai and Oba) uses a static permittivity of 9.7 to 10.5 by axis, from our DFT code's perturbation theory with r²SCAN. That functional gives this crystal a direct gap of only 0.42 eV, so the permittivity is a rough one, from a coarse k-mesh that avoids the points of high symmetry. Of three sites it is on the one that is lowest at a charge of +2, by 0.21 and 0.73 eV in PBEsol. Its other charges were started only there, and on another site its levels may differ.", "VASP then ran DD-RSH-CAM on three of the defect's structures and on the perfect cell, with the atoms held. Those are the states that were stable in r²SCAN or might become so, and the hybrid hasn't tested any other charge. The valence-band top is the perfect cell's highest level, moved by r²SCAN's step from its k-point to the true top, and the gap of 1.3 eV is DD-RSH-CAM's by our DFT code. DD-RSH-CAM's share of exact exchange falls from 100% at short range to 13% at long range, which is the inverse of the crystal's electronic permittivity, and is half way between at 0.4 Å.", "As the Fermi level rises through the gap, the defect's charge goes from +2 to 0. (+2/0) lies 0.35 eV above the valence-band top and 0.99 eV below the conduction-band bottom. It takes more than one electron at once (negative U), and there the charge +1 lies 0.92 eV higher. No negative state was found to be stable in the gap.", "Counting from the valence-band top, the study from r²SCAN+rVV10's energies, in HSE06's gap of 1.0 eV, has no level in the gap.", "At a charge of +2, one In atom nearby moves 1.1 Å away from the site, and then has 3 Se at 2.51 to 2.57 Å and 1 Ag at 2.97 Å. At a charge of 0, its nearest Zn (at first 2.40 Å away) moves about 0.5 Å outwards, its nearest In (at first 2.55 Å away) moves about 0.7 Å inwards, and its 2 nearest Ag (at first 2.62 Å away) move about 0.8 Å inwards.", "No run was made at a negative charge, since the search stops where PBEsol shows no level of the defect's own for more electrons, so such a state isn't ruled out."]}, "run_times": {"this_property": ["Our DFT code, r²SCAN DFPT permittivity and Born charges with their ground state (6 atoms, 243 k-points, further k-points of its own for the field's response): 76 s on 16 vCPUs (AMD EPYC).", "Our DFT code, RPA@r²SCAN dielectric matrix at one q-point with its ground state (6 atoms, 6 k-points, 645 empty bands, 150 eV screening cutoff): 22 s on 16 vCPUs (AMD EPYC).", "Our DFT code, DD-RSH-CAM single point (6 atoms, 135 k-points): 1.9 min on 16 vCPUs (AMD EPYC).", "Our DFT code, DD-RSH-CAM's screened stand-in single point with band energies (6 atoms, 135 k-points, bands at 1 k-point): 2.4 min on 16 vCPUs (AMD EPYC).", "Our DFT code, r²SCAN single point, 2 runs (6 atoms): 14 s (64 k-points) and 22 s (243 k-points) on 4 vCPUs (AMD EPYC).", "Our DFT code, r²SCAN single point with band energies (6 atoms, 144 k-points, bands at 283 k-points): 15 s on 16 vCPUs (AMD EPYC).", "Our DFT code, r²SCAN single point with band energies, 2 runs (6 atoms): 9 s (135 k-points, bands at 4 k-points) and 14 s (144 k-points, bands at 10 k-points) on 4 vCPUs (AMD EPYC).", "Our DFT code, HSE06 single point with band energies (6 atoms, 135 k-points, bands at 1 k-point): 85 s on 16 vCPUs (AMD EPYC).", "Our DFT code, HSE06 single point (6 atoms, 135 k-points): 72 s on 16 vCPUs (AMD EPYC).", "Our DFT code, r²SCAN DFPT permittivity and Born charges with their ground state (6 atoms, 48 k-points): 2.8 min on 4 vCPUs (AMD EPYC).", "Our DFT code, r²SCAN DFPT Γ-point phonons with their ground state (6 atoms, 48 k-points): 4.2 min on 16 vCPUs (AMD EPYC).", "pydefect, finite-size charge corrections, 11 runs: 2 to 4 s each on 4 vCPUs, summing to 28 s.", "Its runs, timed or not, include those on the perfect crystal, and the semilocal search for the defect's structures."]}}